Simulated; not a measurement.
{"formula": "Y3IrSn", "space_group": "Cmcm", "property": "plasma frequency and Fermi velocity", "method": {"name": "r²SCAN", "program": "The DFT code and BoltzTraP2 26.3.1", "known_error": "In our tests on 28 metals, its plasma frequencies missed the measured ones by 13% in the median and were mostly too high, most of all in the magnets Fe and FeSn, at 1.7 and 2.6 times the measured."}, "notes": ["BoltzTraP2 interpolated the bands from 2502 irreducible k-points. The sums over the Fermi surface are at 300 K, without spin–orbit coupling. The plasma frequency is Drude's, unscreened. All electrons are taken to have one mean free path λ, which isn't calculated. Correlations that make electrons heavier are left out."], "structure": {"cell": {"a": 4.436, "b": 11.89, "c": 10.276}, "sites": [["Y", "4c", 0, 0.078, 0.25], ["Y", "8f", 0, 0.3593, 0.0512], ["Ir", "4a", 0, 0, 0], ["Sn", "4c", 0, 0.7683, 0.25]], "relaxed_in": "r²SCAN", "starting_structure": "a calculated one from the Alexandria database"}, "values": {"plasma_frequency_eV": 2.68, "rms_fermi_velocity_1e5_m_per_s": 3.01, "resistivity_times_mean_free_path_1e-16_ohm_m2": 22.5, "lowest_plasma_frequency_eV": 2.55, "highest_plasma_frequency_eV": 2.91, "resistivity_times_mean_free_path_along_best_axis_1e-16_ohm_m2": 19.4, "resistivity_times_mean_free_path_along_worst_axis_1e-16_ohm_m2": 26.4}, "ground_state": {"method": "r²SCAN", "program": "dft", "energy_above_hull_meV_per_atom": 101, "magnetic_order": "none"}, "notes_on_the_results": {"notes": ["The plasma frequency is 2.91 eV along c, 2.57 along a and 2.55 along b, with a root mean square of 2.68. On their own k-mesh, these sums have 0.82 states per eV and atom at the Fermi level.", "The resistivity times λ is 19.4 × 10⁻¹⁶ Ω m² along c, 22.8 along a and 26.4 along b, with a harmonic mean of 22.5."]}, "run_times": {"this_property": ["r²SCAN single point with band energies, 10 runs (10 atoms, 160 k-points): from 7 s (bands at 66 k-points) to 40 s (bands at 875 k-points) on 16 vCPUs, summing to 3.7 min.", "BoltzTraP2, band interpolation and Boltzmann transport, 5 runs (10 atoms, 5 bands): from 3 s (66 irreducible k-points) to 31 s (2,502 irreducible k-points) on 4 vCPUs (AMD EPYC), summing to 49 s.", "Together these used 62 vCPU-minutes."]}}